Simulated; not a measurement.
{"material": "amorphous SiO₂/largely crystalline HfO₂ with an oxide layer of 75% Ga and 25% Ba", "family": "dipole layers between amorphous silica and largely crystalline hafnia", "design": {"dopant": "Ga", "codopant": "Ba", "share": 25}, "added_cations_1e14_per_cm2": {"Ba": 1.81, "Ga": 5.44}, "method": "Learned potentials made this structure. NEP89 quenched the two films, and PET-MAD relaxed them, and then, with every mass set to 25 u, melted the middle of the stack at 5000 K, held it at 3200 K for 4.5 ps, cooled it to 1400 K in 9 ps and then to 100 K, and relaxed it. r²SCAN at 500 eV (PAW, Γ point, dipole correction) then relaxed it for up to 12 steps, towards 0.12 eV/Å. Atoms tagged 0 stayed where the potentials put them, and those tagged 2 moved as one body. The undoped stacks' and crystalline oxides' values were calculated beforehand in the DFT code, with the same PAW files. A threshold shift is the vacuum step of a blank, which is the same stack with a layer of HfO₂, less this stack's.", "check_against_measurements": "This method missed its check: for six elements, differences between mean shifts were 0.32 V off, where 0.25 was allowed and predicting no change gives 0.44. That supports a large change's direction, and not its size. The other quantities are unchecked. No measured shift was compared for Ba. No measured shift was compared for Ga.", "limits": "There is no silicon channel, gate metal or fixed charge, and the layer was put at the interface by hand. The potentials have no explicit long-range electrostatics. PET-MAD's energies favour large dipoles more than r²SCAN's do, so it probably exaggerates differences between layers. The slab's free faces can set its gap. The melt's height is fixed by an assumed volume for each oxide, which the added thickness mostly repeats.", "note": "This is one small glass. Its step scatters from glass to glass by 0.6 to 1.2 V, depending on the layer, so only the mean of many is a prediction. A state's shares are as the DFT code divides it among the atoms, and another division would give other shares.", "zero_of_the_shifts": "The blank only adds HfO₂ to HfO₂, which should shift nothing, yet its vacuum step lies 0.26 ± 0.05 V from that of the stack with no layer, for an unknown cause. So the zero of these shifts is unsure by about that much, and those from the blank were mostly more negative than the measured ones.", "threshold_shift_of_all_cells_V": {"mean": -0.39, "standard_error": 0.079, "cells": 128, "mean_from_the_stack_with_no_layer": -0.126}, "r2SCAN": {"vacuum_step_hafnia_less_silica_eV": -0.195, "slab_gap_eV": 3.584, "highest_filled_state_shares": {"O": 0.95, "Si": 0.0, "Hf": 0.04, "Ga": 0.0, "Ba": 0.0}, "lowest_empty_state_shares": {"O": 0.58, "Si": 0.05, "Hf": 0.04, "Ga": 0.31, "Ba": 0.02}, "threshold_shift_V": -0.352, "largest_force_left_eV_per_angstrom": 0.071, "dopants": {"Ba": {"effective_coordination_number": 5.17, "oxygen_bond_angstrom": 2.746, "share_of_its_oxygens_on_Si": 0.33, "share_of_its_oxygens_on_Hf": 0.5}, "Ga": {"effective_coordination_number": 3.87, "oxygen_bond_angstrom": 1.861, "share_of_its_oxygens_on_Si": 0.37, "share_of_its_oxygens_on_Hf": 0.53}}, "Si_O_Si_bridges": 43, "oxygens_on_one_Si": 10, "O_O_bonds": 0}, "structure_from_the_learned_potentials": {"cell_angstrom": [10.5, 10.5, 29.0], "elements": "O O Si Si O O O O O Si O O O Si Si Si O O Si O Si O O Si O Si O Si O O O O O O O Si Si O Si O Si Si Si O O O Si Si O Si O O O O Si O O Si O O O O O O Si O O O O O Si O Hf O O O O Hf Hf Hf O O O O O Hf O Hf O Hf O O O O Hf Hf O O Hf O O O Hf Hf Hf O O O O Hf O O Hf O O Hf Hf O O O O O O O O Hf O Hf O O O O Hf O O O Hf Hf O Hf O O Hf O Ga Ga O O O Ga O O Ga Ba O O Ga Ba O O Ga O O", "tags": "0101110001010011111010110011101101100000001000010100000110111011010100112212122211112121211122221212111212221122211211221221111211121221222112121111111111111111111", "positions_angstrom": [[4.548, 9.423, 6.297], [9.826, 3.446, 9.396], [1.286, 8.733, 8.906], [0.676, 2.609, 9.733], [3.348, 0.78, 10.603], [4.797, 9.02, 13.37], [8.358, 1.677, 8.467], [8.595, 7.397, 7.761], [8.01, 4.345, 7.572], [4.682, 6.442, 10.243], [7.079, 8.586, 5.808], [0.805, 1.576, 10.971], [4.397, 6.359, 8.684], [4.321, 5.8, 7.188], [5.727, 8.813, 19.645], [5.643, 8.182, 12.366], [8.846, 8.493, 10.114], [7.973, 4.924, 12.282], [9.314, 5.676, 11.752], [0.946, 1.65, 8.449], [9.375, 7.268, 9.195], [2.76, 8.645, 8.219], [5.874, 1.31, 9.701], [4.168, 3.972, 13.55], [8.089, 6.135, 5.581], [7.242, 4.876, 6.228], [6.04, 6.673, 12.943], [4.316, 1.802, 9.79], [3.873, 5.227, 14.479], [6.336, 0.711, 5.325], [4.884, 7.892, 10.908], [3.367, 5.735, 10.901], [6.229, 2.314, 7.365], [6.269, 7.312, 20.185], [2.744, 3.973, 12.589], [0.662, 1.818, 6.838], [0.393, 9.435, 6.231], [3.767, 2.085, 8.299], [6.037, 2.273, 5.767], [2.039, 2.406, 6.263], [8.977, 3.139, 8.036], [6.831, 1.205, 8.365], [1.874, 0.324, 11.156], [0.237, 0.528, 5.932], [6.647, 10.227, 7.744], [4.456, 2.57, 5.626], [3.451, 2.866, 6.882], [8.645, 8.699, 11.704], [1.895, 8.942, 5.79], [2.981, 4.179, 10.943], [9.952, 2.892, 6.754], [6.951, 3.549, 5.256], [3.434, 4.455, 7.164], [9.718, 8.455, 5.638], [8.378, 7.651, 6.173], [4.233, 3.222, 10.582], [1.76, 3.789, 9.999], [3.227, 8.516, 6.645], [7.089, 8.854, 12.033], [0.073, 4.848, 12.267], [0.052, 9.054, 14.609], [3.613, 6.975, 6.317], [5.592, 4.068, 12.772], [6.001, 5.545, 10.597], [6.135, 9.835, 6.247], [9.126, 5.969, 10.162], [0.512, 7.299, 9.083], [9.261, 7.248, 12.495], [0.296, 9.447, 7.844], [5.799, 5.492, 6.621], [6.416, 5.323, 12.15], [1.412, 9.528, 10.292], [1.507, 0.203, 22.215], [5.342, 8.958, 21.736], [9.25, 3.786, 19.716], [0.139, 0.207, 23.688], [3.653, 5.8, 19.278], [9.344, 1.953, 23.315], [1.506, 7.203, 22.214], [9.344, 8.952, 23.318], [2.949, 0.691, 16.08], [9.142, 0.262, 19.762], [6.563, 1.893, 18.037], [9.316, 9.028, 17.881], [5.387, 7.206, 23.694], [8.165, 7.196, 17.807], [8.199, 0.203, 23.743], [2.097, 0.436, 17.888], [2.619, 1.953, 21.931], [10.316, 5.479, 19.524], [6.124, 4.161, 16.261], [6.611, 3.669, 20.072], [0.14, 7.206, 23.688], [8.199, 3.704, 23.742], [4.091, 8.952, 23.319], [6.756, 7.204, 22.22], [1.353, 5.602, 18.172], [0.092, 5.459, 21.73], [10.253, 2.256, 16.079], [7.867, 1.954, 21.932], [9.08, 2.033, 17.881], [1.308, 7.362, 20.076], [7.706, 3.845, 17.575], [1.506, 3.704, 22.214], [5.514, 5.335, 19.707], [8.198, 7.202, 23.744], [5.387, 0.205, 23.692], [7.868, 5.454, 21.931], [8.628, 3.405, 15.837], [5.28, 1.918, 19.596], [7.87, 8.953, 21.932], [5.388, 3.705, 23.694], [4.091, 5.453, 23.32], [0.935, 6.303, 14.479], [3.707, 1.101, 18.808], [4.092, 1.952, 23.321], [7.788, 0.229, 18.226], [1.25, 3.696, 20.137], [0.092, 8.958, 21.731], [5.341, 5.458, 21.736], [4.206, 8.626, 19.132], [0.139, 3.705, 23.686], [2.946, 3.704, 23.742], [3.786, 6.777, 16.751], [6.68, 5.757, 18.129], [10.265, 2.077, 19.588], [6.761, 8.822, 18.285], [6.756, 0.202, 22.22], [6.247, 10.451, 19.992], [1.311, 3.255, 14.996], [9.133, 5.399, 17.736], [2.947, 0.203, 23.742], [2.795, 7.352, 18.426], [0.092, 1.958, 21.729], [2.62, 8.954, 21.928], [1.187, 0.271, 19.902], [9.343, 5.453, 23.316], [6.755, 3.704, 22.22], [5.34, 1.959, 21.736], [2.546, 4.026, 18.615], [1.563, 8.948, 17.976], [2.946, 7.203, 23.741], [0.03, 9.009, 19.569], [2.619, 5.454, 21.93], [9.537, 9.6, 16.107], [0.067, 0.062, 13.434], [1.211, 2.401, 17.921], [9.406, 9.978, 12.188], [7.965, 0.074, 16.204], [1.159, 4.65, 13.764], [9.768, 1.396, 14.331], [0.311, 0.39, 16.641], [2.975, 2.424, 15.596], [6.954, 1.862, 14.57], [1.777, 10.487, 12.734], [4.198, 3.579, 19.652], [9.924, 7.282, 14.465], [2.899, 8.539, 14.791], [8.732, 7.564, 15.817], [3.426, 3.738, 16.818], [4.577, 5.168, 16.216], [4.221, 2.535, 14.253], [9.236, 7.232, 19.576]]}, "structure_after_r2SCAN": {"cell_angstrom": [10.5, 10.5, 29.0], "elements": "O O Si Si O O O O O Si O O O Si Si Si O O Si O Si O O Si O Si O Si O O O O O O O Si Si O Si O Si Si Si O O O Si Si O Si O O O O Si O O Si O O O O O O Si O O O O O Si O Hf O O O O Hf Hf Hf O O O O O Hf O Hf O Hf O O O O Hf Hf O O Hf O O O Hf Hf Hf O O O O Hf O O Hf O O Hf Hf O O O O O O O O Hf O Hf O O O O Hf O O O Hf Hf O Hf O O Hf O Ga Ga O O O Ga O O Ga Ba O O Ga Ba O O Ga O O", "tags": "0101110001010011111010110011101101100000001000010100000110111011010100112212122211112121211122221212111212221122211211221221111211121221222112121111111111111111111", "positions_angstrom": [[4.548, 9.423, 6.297], [9.826, 3.452, 9.388], [1.286, 8.733, 8.906], [0.68, 2.626, 9.726], [3.345, 0.796, 10.606], [4.78, 9.094, 13.318], [8.358, 1.677, 8.467], [8.595, 7.397, 7.761], [8.01, 4.345, 7.572], [4.678, 6.463, 10.243], [7.079, 8.586, 5.808], [0.809, 1.6, 10.963], [4.397, 6.359, 8.684], [4.321, 5.8, 7.188], [5.601, 8.945, 19.582], [5.63, 8.244, 12.33], [8.854, 8.531, 10.078], [7.956, 4.984, 12.3], [9.291, 5.736, 11.753], [0.946, 1.65, 8.449], [9.372, 7.281, 9.197], [2.76, 8.645, 8.219], [5.873, 1.319, 9.697], [4.113, 4.036, 13.544], [8.089, 6.135, 5.581], [7.242, 4.876, 6.228], [6.028, 6.747, 12.935], [4.316, 1.813, 9.794], [3.772, 5.308, 14.43], [6.336, 0.711, 5.325], [4.865, 7.924, 10.88], [3.364, 5.75, 10.893], [6.229, 2.314, 7.365], [6.169, 7.453, 20.116], [2.715, 3.979, 12.556], [0.662, 1.818, 6.838], [0.393, 9.435, 6.231], [3.767, 2.085, 8.299], [6.037, 2.273, 5.767], [2.039, 2.406, 6.263], [8.977, 3.139, 8.036], [6.831, 1.205, 8.365], [1.867, 0.342, 11.157], [0.237, 0.528, 5.932], [6.647, 10.227, 7.744], [4.456, 2.57, 5.626], [3.451, 2.866, 6.882], [8.637, 8.754, 11.668], [1.895, 8.942, 5.79], [2.976, 4.193, 10.931], [9.952, 2.892, 6.754], [6.951, 3.549, 5.256], [3.434, 4.455, 7.164], [9.718, 8.455, 5.638], [8.378, 7.651, 6.173], [4.239, 3.246, 10.562], [1.766, 3.805, 9.966], [3.227, 8.516, 6.645], [7.075, 8.902, 11.965], [0.065, 4.917, 12.243], [-0.014, 9.145, 14.586], [3.613, 6.975, 6.317], [5.548, 4.146, 12.784], [6.002, 5.581, 10.606], [6.135, 9.835, 6.247], [9.092, 5.99, 10.155], [0.512, 7.299, 9.083], [9.232, 7.312, 12.458], [0.296, 9.447, 7.844], [5.799, 5.492, 6.621], [6.401, 5.383, 12.169], [1.417, 9.543, 10.282], [1.388, 0.34, 22.16], [5.223, 9.094, 21.681], [9.148, 3.914, 19.675], [0.02, 0.344, 23.633], [3.517, 5.922, 19.249], [9.225, 2.09, 23.26], [1.388, 7.34, 22.159], [9.225, 9.089, 23.263], [2.856, 0.776, 16.04], [9.026, 0.384, 19.722], [6.464, 2.025, 17.978], [9.191, 9.152, 17.856], [5.268, 7.343, 23.639], [8.033, 7.323, 17.789], [8.08, 0.34, 23.689], [1.991, 0.548, 17.861], [2.5, 2.09, 21.876], [10.208, 5.607, 19.476], [6.031, 4.27, 16.184], [6.506, 3.813, 20.004], [0.021, 7.343, 23.634], [8.08, 3.841, 23.687], [3.972, 9.089, 23.264], [6.637, 7.34, 22.165], [1.24, 5.72, 18.104], [-0.027, 5.596, 21.676], [10.164, 2.353, 16.042], [7.748, 2.091, 21.877], [8.978, 2.152, 17.84], [1.189, 7.477, 20.019], [7.596, 3.973, 17.522], [1.388, 3.84, 22.16], [5.389, 5.469, 19.654], [8.079, 7.34, 23.69], [5.268, 0.342, 23.638], [7.749, 5.591, 21.876], [8.545, 3.508, 15.799], [5.181, 2.057, 19.538], [7.751, 9.09, 21.877], [5.269, 3.842, 23.639], [3.972, 5.59, 23.265], [0.866, 6.392, 14.454], [3.613, 1.243, 18.742], [3.973, 2.089, 23.266], [7.688, 0.358, 18.176], [1.145, 3.824, 20.072], [-0.026, 9.095, 21.677], [5.222, 5.595, 21.682], [4.079, 8.747, 19.076], [0.02, 3.842, 23.632], [2.828, 3.841, 23.687], [3.675, 6.889, 16.694], [6.534, 5.882, 18.048], [10.155, 2.206, 19.546], [6.626, 8.957, 18.212], [6.637, 0.339, 22.166], [6.133, 10.578, 19.927], [1.246, 3.334, 14.97], [9.004, 5.533, 17.708], [2.828, 0.34, 23.688], [2.667, 7.46, 18.37], [-0.027, 2.095, 21.674], [2.501, 9.091, 21.873], [1.076, 0.405, 19.842], [9.224, 5.59, 23.262], [6.636, 3.841, 22.165], [5.222, 2.096, 21.681], [2.438, 4.151, 18.562], [1.45, 9.062, 17.93], [2.827, 7.34, 23.686], [-0.084, 9.129, 19.526], [2.5, 5.591, 21.875], [9.443, 9.695, 16.077], [0.013, 0.143, 13.414], [1.112, 2.512, 17.863], [9.403, 10.04, 12.126], [7.882, 0.191, 16.151], [1.115, 4.736, 13.768], [9.712, 1.494, 14.275], [0.206, 0.486, 16.611], [2.903, 2.512, 15.584], [6.862, 1.972, 14.561], [1.742, 10.51, 12.728], [4.107, 3.718, 19.574], [9.87, 7.377, 14.478], [2.867, 8.72, 14.772], [8.658, 7.688, 15.796], [3.344, 3.853, 16.774], [4.488, 5.29, 16.179], [4.166, 2.605, 14.252], [9.118, 7.36, 19.537]]}, "run_times": ["melt and quench of 2 cells with the learned potential PET-MAD, 64 runs (163 atoms): 2,168 to 7,586 s each on 4 vCPUs (AMD EPYC, Intel Xeon).", "r²SCAN relaxation, 128 runs (163 atoms): 116 to 710 s each on 16 vCPUs (AMD EPYC, Intel Xeon).", "HSE06 single point, 4 runs (163 atoms): 454 to 679 s each on 16 vCPUs (AMD EPYC)."]}